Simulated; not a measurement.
{"series": "surface segregation, as its sublattice changes (dopant: P; crystal: 3C-SiC; face: (001)-2×1; cover: H)", "what_changes": "its sublattice", "about": "These values are gathered from the members' own records, and the series may have further members that aren't given here. A pair of members is compared in the methods that have both. The methods disagree on it if two put it in opposite orders, each by more than any stated margin, and it's otherwise too close to tell if one is within that margin. Signs are counted likewise. A percentage is null where the mean size is within the margin. Agreement between methods doesn't show that they're right.", "quantities": [{"quantity": "the segregation energy from a deep layer to the lowest site in the outermost layer of the atoms that it replaces, with any cover left in place, in eV", "methods_and_checks": ["Plane-wave PAW DFT on slabs in the DFT code, with no zero-point terms. The structures were relaxed with r²SCAN+rVV10, and any other method is a single point on those. This sort of step missed our check against measurements. Against 6 measured segregation enthalpies on Si(001) and Ge(001), r²SCAN+rVV10 was off by 0.29 eV on average (53% of their mean size), and too low in 4. On the same structures the error was 0.30 eV (53%) in HSE06-D3(BJ), 0.26 eV (47%) in rev-vdW-DF2, 0.28 eV (51%) in RPBE. Of 9 differences over 0.3 eV between those cases, r²SCAN+rVV10 had the right sign in 8, and was off by 0.39 eV (72%) on average. The references are all one laboratory's, from growth that may not have reached equilibrium, and no compound was checked. RPBE has no dispersion term, so can put a state that dispersion binds, as it does a large adsorbed molecule, far too high. The methods' agreement is therefore also counted without it. "], "members": [{"member": "C sites", "note": "The program warned of one of its states in HSE06-D3(BJ).", "r²SCAN+rVV10": -0.76, "HSE06-D3(BJ)": -0.67, "rev-vdW-DF2": -0.68, "RPBE": -0.64}, {"member": "Si sites", "note": "The program warned of one of its states in HSE06-D3(BJ).", "r²SCAN+rVV10": -0.45, "HSE06-D3(BJ)": -0.45, "rev-vdW-DF2": -0.36, "RPBE": -0.38}], "agreement": {"margin": 0.03, "all methods but RPBE": {"on_each_member's_sign": {"agree": 2, "disagree": 0}, "on_each_pair's_order": {"agree": 1, "disagree": 0}}, "all methods": {"on_each_member's_sign": {"agree": 2, "disagree": 0}, "on_each_pair's_order": {"agree": 1, "disagree": 0}}, "HSE06-D3(BJ) against r²SCAN+rVV10": {"on_each_member's_sign": {"agree": 2, "disagree": 0}, "on_each_pair's_order": {"agree": 1, "disagree": 0}, "mean_difference": 0.045, "mean_absolute_difference_as_percent_of_the_mean_size": 7.4, "mean_absolute_difference_in_changes_between_members_as_percent_of_their_mean_size": 29.0}, "rev-vdW-DF2 against r²SCAN+rVV10": {"on_each_member's_sign": {"agree": 2, "disagree": 0}, "on_each_pair's_order": {"agree": 1, "disagree": 0}, "mean_difference": 0.085, "mean_absolute_difference_as_percent_of_the_mean_size": 14.0, "mean_absolute_difference_in_changes_between_members_as_percent_of_their_mean_size": 3.2}, "RPBE against r²SCAN+rVV10": {"on_each_member's_sign": {"agree": 2, "disagree": 0}, "on_each_pair's_order": {"agree": 1, "disagree": 0}, "mean_difference": 0.095, "mean_absolute_difference_as_percent_of_the_mean_size": 15.7, "mean_absolute_difference_in_changes_between_members_as_percent_of_their_mean_size": 16.1}}}, {"quantity": "the segregation energy from a deep layer to the lowest site in the second outermost layer of the atoms that it replaces, with any cover left in place, in eV", "methods_and_checks": ["Plane-wave PAW DFT on slabs in the DFT code, with no zero-point terms. The structures were relaxed with r²SCAN+rVV10, and any other method is a single point on those. This sort of step missed our check against measurements. Against 6 measured segregation enthalpies on Si(001) and Ge(001), r²SCAN+rVV10 was off by 0.29 eV on average (53% of their mean size), and too low in 4. On the same structures the error was 0.30 eV (53%) in HSE06-D3(BJ), 0.26 eV (47%) in rev-vdW-DF2, 0.28 eV (51%) in RPBE. Of 9 differences over 0.3 eV between those cases, r²SCAN+rVV10 had the right sign in 8, and was off by 0.39 eV (72%) on average. The references are all one laboratory's, from growth that may not have reached equilibrium, and no compound was checked. RPBE has no dispersion term, so can put a state that dispersion binds, as it does a large adsorbed molecule, far too high. The methods' agreement is therefore also counted without it. "], "members": [{"member": "C sites", "note": "The program warned of one of its states in HSE06-D3(BJ).", "r²SCAN+rVV10": -0.22, "HSE06-D3(BJ)": -0.24, "rev-vdW-DF2": -0.18, "RPBE": -0.13}, {"member": "Si sites", "note": "The program warned of one of its states in HSE06-D3(BJ).", "r²SCAN+rVV10": 0.0, "HSE06-D3(BJ)": -0.03, "rev-vdW-DF2": 0.02, "RPBE": 0.05}], "agreement": {"margin": 0.03, "all methods but RPBE": {"on_each_member's_sign": {"agree": 1, "disagree": 0, "too_close_to_tell": 1}, "on_each_pair's_order": {"agree": 1, "disagree": 0}}, "all methods": {"on_each_member's_sign": {"agree": 1, "disagree": 0, "too_close_to_tell": 1}, "on_each_pair's_order": {"agree": 1, "disagree": 0}}, "HSE06-D3(BJ) against r²SCAN+rVV10": {"on_each_member's_sign": {"agree": 1, "disagree": 0, "too_close_to_tell": 1}, "on_each_pair's_order": {"agree": 1, "disagree": 0}, "mean_difference": -0.025, "mean_absolute_difference_as_percent_of_the_mean_size": 22.7, "mean_absolute_difference_in_changes_between_members_as_percent_of_their_mean_size": 4.5}, "rev-vdW-DF2 against r²SCAN+rVV10": {"on_each_member's_sign": {"agree": 1, "disagree": 0, "too_close_to_tell": 1}, "on_each_pair's_order": {"agree": 1, "disagree": 0}, "mean_difference": 0.03, "mean_absolute_difference_as_percent_of_the_mean_size": 27.3, "mean_absolute_difference_in_changes_between_members_as_percent_of_their_mean_size": 9.1}, "RPBE against r²SCAN+rVV10": {"on_each_member's_sign": {"agree": 1, "disagree": 0, "too_close_to_tell": 1}, "on_each_pair's_order": {"agree": 1, "disagree": 0}, "mean_difference": 0.07, "mean_absolute_difference_as_percent_of_the_mean_size": 63.6, "mean_absolute_difference_in_changes_between_members_as_percent_of_their_mean_size": 18.2}}}]}